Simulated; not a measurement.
{"formula": "Ta3MnRu4", "space_group": "Pmmm", "property": "magnetocrystalline anisotropy and orbital moments", "method": {"name": "r²SCAN with spin–orbit coupling, in the projected form, by second variation, summed by tetrahedra", "program": "dft", "known_error": "On 20 ferromagnetic metals in our tests, given their measured structures and orders, it had the measured easy direction for 16 and the anisotropy constant within a factor of two for 10, but another order can reverse its sign. r²SCAN has no unique form for spins that can tilt. On 60 random magnets with small cells, in the DFT code but with smearing, older PAW data and coarser k-meshes, the spin–orbit part in its multicollinear form, which we trust less, differed from the projected form's by a median of 21%, and had the other sign for 6. In the projected form, second variation came within 10% of self-consistent runs for 56 of the 58 of those that had both."}, "notes": ["With so heavy an element, second variation can be a third off a self-consistent result.", "The anisotropy is for 0 K, and includes the dipolar energy. We haven't tested the orbital moments against measurements.", "An element's sites are numbered as they come in the structure.", "The remaining notes are on the crystal's structure and ground state.", "r²SCAN can give a metal moments that are too large, or that the real one lacks, and can choose the wrong order."], "structure": {"cell": {"a": 3.196, "b": 4.386, "c": 8.735}, "sites": [["Ta", "1a", 0, 0, 0], ["Ta", "2r", 0, 0.5, 0.2614], ["Mn", "1c", 0, 0, 0.5], ["Ru", "1f", 0.5, 0.5, 0], ["Ru", "1h", 0.5, 0.5, 0.5], ["Ru", "2s", 0.5, 0, 0.2455]], "relaxed_in": "r²SCAN", "starting_structure": "a calculated one from the Alexandria database"}, "values": {"anisotropy_constant_MJ_per_m3": 0.37, "anisotropy_energy_meV_per_magnetic_atom": 0.28, "easy_axis": "b", "hard_axis": "a", "direction_is_clear_of_the_k_point_error": true, "orbital_moments_μB": {"spins along b": {"Ta2": -0.006, "Mn": 0.017, "Ru1": 0.008, "Ru2": 0.019, "Ru3": 0.008}, "spins along c": {"Ta2": -0.005, "Mn": 0.018, "Ru1": 0.009, "Ru2": 0.009, "Ru3": 0.008}}}, "ground_state": {"method": "r²SCAN", "program": "dft", "energy_above_hull_meV_per_atom": 5, "magnetic_order": "ferrimagnetic", "kind_of_order_is_decided_in_this_method": false}, "notes_on_the_results": {"notes": ["In the calculated order, spins are parallel out to 7.75 Å, and opposed in all of the Mn–Mn pairs at 8.73 Å and in none at 8.77 Å. The real crystal's pattern can be another.", "Spin–orbit coupling is added to the collinear state by second variation. In r²SCAN the spin moments within atomic spheres are Ta2 ±0.08, Mn ±3.95, Ru1 0.18, Ru2 ±0.41, Ru3 ±0.32 μB. The magnetic atoms are taken to be those of Mn.", "The easiest direction is b. Spins along c cost 0.280 meV per magnetic atom more, and along a, the hardest, 0.736. The barrier between the first two is K = 0.366 MJ/m³, to within about 0.033 from the k-points and how they are summed.", "In meV per magnetic atom, the energy along c less that along b is made of +0.205 from spin–orbit coupling in second variation with smearing, −0.051 from removing the smearing and +0.126 from the dipolar fields between the atoms (without a sample's shape). Half the change in each element's spin–orbit energy is Ta +0.274, Mn +0.058, Ru −0.107. That splits what two elements cause together equally between them, and would add up to the first part if second order were exact.", "Orbital moments are means over a site's atoms, projected on orthogonalised (Löwdin) atomic orbitals, in second variation, and positive where parallel to the atom's spin.", "The dipolar part is summed over the spin density of the run without spin–orbit coupling. It leaves out each atom's field on itself, taking an atom to be all the points that lie nearest to it.", "In its projected form, r²SCAN sees the spin density only along the direction that is being tested, so a tilt of the spins away from that direction has no exchange field.", "The finest k-mesh has 1,344 points. The directions' energies are summed on it by tetrahedra, which have no smearing but converge more slowly with the k-mesh. The density, the spin and orbital moments and the elements' shares have a Gaussian smearing of 0.1 eV. The PAW data and the cutoff, of 528 eV, are the defaults of the DFT code."]}, "run_times": {"this_property": ["r²SCAN single point (16 atoms, 168 k-points, spin-polarised): 2.5 min on 8 vCPUs (Intel Xeon).", "NumPy and SciPy, dipolar sum over the spin density: 12 s on 8 vCPUs (Intel Xeon).", "r²SCAN single point with force-theorem magnetic anisotropy, continued from the converged state (16 atoms, 168 k-points, 1,344-point k-mesh for the non-self-consistent bands, spin-polarised): 19 min on 8 vCPUs (Intel Xeon).", "Together these used 2.9 vCPU-hours."]}}